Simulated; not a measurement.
{"formula": "Sr4Se3S", "space_group": "P4/mmm", "property": "point defect", "of": {"defect": "Ho on Sr's site", "site": ["Sr", "1a", 0, 0, 0]}, "method": {"name": "HSE06 supercell at one k-point, with the atoms held where r²SCAN+rVV10 left them after a search in PBEsol, and corrected for its size, with the 4f electrons of Ho held in the core, as many as Ho³⁺ has", "program": "VASP 6.6.1, with our DFT code for the band gap and the permittivities, and pydefect 0.10.1 for the correction", "known_error": "This sort of defect wasn't checked systematically, but donors' levels deeper than 0.1 eV were 0.3 eV from measured ones on average, and anion vacancies' 0.5 eV; any level at which the 4f shell of Ho gains or loses an electron is missing, and so is any charge that needs one."}, "notes": ["Charges from +1 to −3 were calculated, in a supercell of 48 atoms whose images lie 9.8 Å apart. There, at one mean-value k-point, away from Γ, VASP relaxed 20 defect structures with PBEsol, and then, with r²SCAN+rVV10, the best at each charge that the defect held. A relaxation stops, often at its first step in the second functional, once it is predicted to gain under 4 meV more in the first or 8 meV in the second, and that gain is counted. One that runs out of steps may have up to 50 meV left. The size correction (after Kumagai and Oba) uses a static permittivity of 10.3 to 10.5 by axis. Of three sites it is on the one that is lowest at a charge of +1, by 0.02 and 0.08 eV in PBEsol. Its other charges were started only there, and on another site its levels may differ.", "Only the nearest neighbours are listed, so longer bonds may be left out.", "The remaining notes are on the crystal's structure and ground state.", "The gap in r²SCAN+rVV10 is typically 20 to 30% too narrow, by our tests."], "caution": "Some of these results are doubtful; see the notes after them.", "values": {"host_band_gap_eV": 3.1, "stable_charges": [1, 0], "further_charges_may_be_stable": true, "transition_levels": [{"charges": "+1/0", "above_valence_band_eV": 3.05, "below_conduction_band_eV": 0.05, "kind": "shallow donor"}]}, "structure": {"cell": {"a": 4.377, "c": 12.371}, "sites": [["Sr", "1a", 0, 0, 0], ["Sr", "1b", 0, 0, 0.5], ["Sr", "2h", 0.5, 0.5, 0.2549], ["Se", "1c", 0.5, 0.5, 0], ["Se", "2g", 0, 0, 0.2516], ["S", "1d", 0.5, 0.5, 0.5]], "relaxed_in": "r²SCAN+rVV10", "starting_structure": "a calculated one from the Open Quantum Materials Database"}, "ground_state": {"method": "r²SCAN+rVV10", "program": "our DFT code", "energy_above_hull_meV_per_atom": 8, "magnetic_order": "none"}, "notes_on_the_results": {"notes": ["VASP then ran HSE06 on three of the defect's structures and on the perfect cell, with the atoms held. Those are the states that were stable in r²SCAN or might become so, and the hybrid hasn't tested any other charge. The valence-band top is the perfect cell's highest level, moved by r²SCAN's step from its k-point to the true top, and the gap of 3.1 eV is HSE06's by our DFT code.", "As the Fermi level rises through the gap, the defect's charge goes from +1 to 0. (+1/0) is shallow: no deeper state of its electron was found, and a hydrogen-like model with a calculated band mass of 0.39 free-electron masses binds it by roughly 0.049 eV. No negative state was found to be stable in the gap (but no starting structure put a second electron into the first one's distortion).", "Counting from the valence-band top, the study from r²SCAN+rVV10's energies, in the same gap, has (+1/0) at 2.97 eV. That study's energy at a charge of 0 isn't plain r²SCAN's, whose self-interaction tends to spread a carrier. The trapped electron's energy is taken from its orbital, as calculated in the same structure without that carrier. Not all of that study's levels are settled.", "At a charge of +1, it has 6 Se at 2.91 Å, where Sr had 6 Se at 3.10 Å.", "The 4f electrons of Ho are held in the core, so any band edge, level or trapping that they would bring is left out. At a charge of −1 the extra electrons spread widely from each of the search's usual starting structures that settled in PBEsol, whose conduction band lies too low. So four distorted starting structures were relaxed again at a k-point where that band lies 0.36 eV higher. None gave a settled structure with those electrons localised in the gap. A DX centre isn't ruled out.", "A shallow level's depth isn't the hybrid's own, since the model takes its mass and permittivity from the study in r²SCAN. HSE06 often makes so wide a gap too narrow, by a few tenths of an eV or, in the widest, by over 2 eV, so levels may lie further from one edge or both than is given, and one just inside the true gap may be missed.", "Another form of this crystal is 4 meV per atom lower, so this one may be unstable to a distortion that this supercell can't hold."]}, "run_times": {"this_property": ["Our DFT code, r²SCAN single point, 2 runs (8 atoms): 12 s (36 k-points) and 19 s (144 k-points) on 4 vCPUs (Intel Xeon).", "Our DFT code, r²SCAN single point with band energies, 3 runs (8 atoms): from 10 s (36 k-points, bands at 8 k-points) to 16 s (36 k-points, bands at 40 k-points) on 4 vCPUs (Intel Xeon), summing to 39 s.", "Our DFT code, HSE06 single point (8 atoms, 36 k-points): 24 s on 16 vCPUs (Intel Xeon).", "Our DFT code, r²SCAN DFPT Γ-point phonons, permittivity and Born charges with their ground state (8 atoms, 72 k-points, further k-points of its own for the field's response): 55 s on 16 vCPUs (Intel Xeon).", "pydefect, finite-size charge corrections, 28 runs: 2 to 3 s each on 4 vCPUs, summing to 63 s.", "Its runs, timed or not, include those on the perfect crystal, and the semilocal search for the defect's structures."]}}